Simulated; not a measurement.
{"formula": "TlCu2F8", "space_group": "I422", "property": "magnetic ground state among collinear orders", "method": {"name": "r²SCAN", "program": "dft", "known_error": "On oxides and halides that come out as metals without a U in our tests, it told rightly whether a magnet has a net moment or is an antiferromagnet in 25 of 44, and gave moments to 32 of 38 that have no magnetic order. Its competing phases and elements may have used any of our builds. Put on one zero, their energies agreed within 0.13 meV per atom in nine of ten, but about one magnetic run in fifty ended in another state."}, "notes": ["The moments are spins alone, and a site's is that within a sphere whose radius is about 0.4 of its atom's shortest bond.", "The values with spin–orbit coupling rest on a further run, with no atom moved and the spins started along c. All the others leave it out.", "The polarisation is averaged over about 0.1 eV.", "Without a U, r²SCAN can turn an insulating oxide or halide with moments into a metal.", "r²SCAN can give a metal moments that are too large, or that the real one lacks, and can choose the wrong order."], "caution": "Some of these results are doubtful; see the notes after them.", "structure": {"cell": {"a": 5.318, "c": 9.989}, "sites": [["Tl", "2a", 0, 0, 0], ["Cu", "4d", 0, 0.5, 0.25], ["F", "16k", 0.1641, 0.3156, 0.8756]], "relaxed_in": "r²SCAN", "starting_structure": "a calculated one from the Alexandria database"}, "values": {"magnetic_order": "ferromagnetic", "kind_of_order_is_decided_in_this_method": true, "net_moment_μB_per_formula_unit": 1.0, "magnetisation_T": 0.083, "site_moments_μB": {"Cu": 0.39}, "spin_polarisation_at_fermi_level_percent": 100, "whole_band_gap_of_the_insulating_spin_eV": 1.75, "with_spin_orbit": {"sizes_of_spin_moments_μB": {"Cu": 0.39}, "net_spin_moment_μB_per_formula_unit": 1.0}, "without_it_on_the_same_k_points": {"sizes_of_spin_moments_μB": {"Cu": 0.39}, "net_spin_moment_μB_per_formula_unit": 1.0}, "list_of_orders": [{"order": "parallel spins", "energy_meV_per_magnetic_atom": 0}, {"order": "spins opposed in half of the Cu–Cu pairs at 3.76 Å, none at 4.99 Å and half at 5.32 Å", "energy_meV_per_magnetic_atom": 8.5}, {"order": "spins opposed in all of the Cu–Cu pairs at 3.76 Å, all at 4.99 Å and none at 5.32 Å", "energy_meV_per_magnetic_atom": 9.9}, {"order": "spins opposed in half of the Cu–Cu pairs at 3.76 Å, half at 4.99 Å and half at 5.32 Å", "energy_meV_per_magnetic_atom": 12.8}]}, "ground_state": {"method": "r²SCAN", "program": "dft", "energy_above_hull_meV_per_atom": 82}, "notes_on_the_results": {"notes": ["By their coarse meshes of k-points, the list's energies can be several meV off.", "This is the lowest state found from ten collinear starts. The list's distances and energies, per Cu, are from rougher runs with fewer k-points, on the structure relaxed from parallel spins. With the full k-points, and relaxed only where that promised a gain, the best other state of short period (spins opposed in all of the pairs at 3.76 Å, all at 4.99 Å and none at 5.32 Å) lies 9.4 meV per Cu higher. An order that turns over less often, as with two layers up and two down, or unevenly, as with one spin in four, lies closer to parallel spins, at +8.7 meV per Cu with the full k-points, but isn't counted as the best other state. The list leaves out further states, from +16.4 up.", "The ground state's Fermi level lies about 0.2 eV above a gap of about 0.5 eV, with 1 electron between them for every 11 atoms, and about 0.3 eV below a gap of about 0.7 eV, with 1 hole between them for every 11 atoms. It is a half-metal, with its gap in the minority spin."]}}